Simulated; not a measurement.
{"formula": "Y2Ni3Ge", "space_group": "P6_3/mmc", "property": "relaxed structure and formation energy", "method": {"name": "r²SCAN", "program": "dft", "known_error": "On alloys and other crystals with few anions or none in our tests, it missed measured formation enthalpies by 0.05 eV per atom and volumes by 1.5% on average. Its competing phases and elements may have used any of our builds. Put on one zero, their energies agreed within 0.13 meV per atom in nine of ten, but about one magnetic run in fifty ended in another state."}, "notes": ["A learned potential took the relaxation's first steps, and DFT finished it. No distortion of lower symmetry was looked for, except any that an order of spins or orbitals brings, so the crystal may be unstable against one.", "The hull is built from a list of measured and predicted phases of these elements, in the same method. Most of those were relaxed by a learned potential and then loosely by DFT, which in a few left the potential's cell as it was.", "In our tests the cohesive energies of 22 transition metals missed by 0.4 eV per atom on average, and a compound carries its elements' errors in proportion.", "The states at the Fermi level are averaged over about 0.1 eV.", "The formation energy is relative to hcp Y (ferromagnetic in r²SCAN, unlike the real metal; the moments lower that metal by about 40 meV per Y atom), ferromagnetic fcc Ni and diamond Ge.", "Our list of phases has no other structure of this formula, so none was compared."], "values": {"formation_energy_eV_per_atom": -0.543, "energy_above_hull_meV_per_atom": 61, "cohesive_energy_eV_per_atom": 4.89, "band_gap_eV": 0.0, "states_at_fermi_level_per_eV_per_atom": 0.53, "unenhanced_sommerfeld_coefficient_mJ_per_K2_per_mol_of_atoms": 1.24, "density_g_per_cm3": 7.44, "volume_Å3_per_atom": 15.86, "magnetic_order": "none", "dimensions_of_bonding": 3, "is_polar": false, "nearest_neighbours_Å": {"Ni–Ge": 2.53, "Y–Ni": 2.92}, "neighbours": {"Y": "9 Ni (3 at 2.92 and 6 at 3.03 Å), 3 Ge at 3.05 Å and 4 Y (1 at 3.09 and 3 at 3.16 Å)", "Ni": "2 Ge at 2.53 Å, 4 Ni (2 at 2.59 and 2 at 2.62 Å) and 6 Y (2 at 2.92 and 4 at 3.03 Å)", "Ge": "6 Ni at 2.53 Å and 6 Y at 3.05 Å [icosahedron]"}, "lowest_mixture_of_other_formulas": [{"formula": "YNi3", "space_group": "R-3m", "share_of_atoms": 0.5, "formation_energy_eV_per_atom": -0.349, "structure_is_from": "the Materials Project"}, {"formula": "YNiGe", "space_group": "Pnma", "share_of_atoms": 0.25, "formation_energy_eV_per_atom": -0.831, "structure_is_from": "the Materials Project"}, {"formula": "Y3NiGe2", "space_group": "Pnma", "share_of_atoms": 0.25, "formation_energy_eV_per_atom": -0.888, "structure_is_from": "the Materials Project"}], "energy_above_that_mixture_meV_per_atom": 61}, "structure": {"cell": {"a": 5.209, "c": 8.1}, "sites": [["Y", "4f", "1/3", "2/3", 0.0594], ["Ni", "6h", 0.8326, 0.6652, 0.25], ["Ge", "2a", 0, 0, 0]], "relaxed_in": "r²SCAN", "before_relaxation": {"source": "a calculated one from the Alexandria database", "space_group": "P6_3/mmc", "cell": {"a": 5.256, "c": 8.17}, "sites": [["Y", "4f", "1/3", "2/3", 0.0594], ["Ni", "6h", 0.8315, 0.663, 0.25], ["Ge", "2a", 0, 0, 0]]}}, "notes_on_the_results": {"notes": ["No lower state came from starting with parallel or opposed spins."]}, "run_times": {"relaxation_and_ground_state": ["The learned potential PET-OMat, first guess at the structure, which DFT may not use (12 atoms): 9 s on 4 vCPUs (AMD EPYC).", "r²SCAN single point, 8 runs (12 atoms): from 6 s (245 k-points, light settings) to 16 s (245 k-points, spin-polarised, light settings) on 4 vCPUs (AMD EPYC), summing to 79 s.", "r²SCAN single point, 5 runs (spin-polarised, light settings): from 6 s (12 atoms, 245 k-points) to 49 s (24 atoms, 120 k-points) on 16 vCPUs, summing to 97 s.", "r²SCAN relaxation (12 atoms, 245 k-points, 6 steps): 14 s on 16 vCPUs (Intel Xeon).", "r²SCAN single point with band energies (12 atoms, 320 k-points, bands at 125 k-points): 9 s on 16 vCPUs (AMD EPYC).", "Together these used 38 vCPU-minutes."]}}